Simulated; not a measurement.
{"formula": "ScZr2Cu", "space_group": "Immm", "property": "optical response and colour of a metal", "method": {"name": "r²SCAN", "program": "dft", "known_error": "In our tests on 21 metals, its reflectance near 633 nm missed the measured one by 4 percentage points in the median, but by 19 to 28 in copper, TiN and AuAl₂, and in an earlier test by 38 in VN."}, "notes": ["The spectrum is that of independent particles, without local fields or spin–orbit coupling. The free electrons' damping isn't calculated, but taken as 0.1 eV. The transitions between bands are smeared by 0.1 eV, and their lifetimes, which would smooth peaks and dips, are left out.", "A reflectance is a flat surface's at normal incidence, and the colour is that of its mirror reflection in daylight. They and ε are means over polarisations. The film is free-standing and has that mean ε, and the sunlight is AM1.5G. The sphere is far smaller than the wavelength, and a value for a range is a mean over photon energy.", "r²SCAN puts the filled d bands of Cu too high, so any transitions from them begin too low, in a true metal by some tenths of an eV.", "The lowest plasmon is taken as the first energy at which ε₁ rises through zero with an ε₂ under 2, or under 5 if that zero is sharp. The strongest peak of energy loss can lie far higher. Over 8 eV ε₁ often grazes zero, so the plasmon can be many eV wide, and another zero could have counted. Its energy hasn't been tested against measurement."], "caution": "The crystal's structure or ground state is in some doubt; see the notes after the results.", "structure": {"cell": {"a": 3.285, "b": 4.797, "c": 10.413}, "sites": [["Sc", "2a", 0, 0, 0], ["Zr", "4j", 0.5, 0, 0.2877], ["Cu", "2c", 0.5, 0.5, 0]], "relaxed_in": "r²SCAN", "starting_structure": "a calculated one from the Alexandria database"}, "values": {"unscreened_plasma_energy_of_free_electrons_eV": 4.19, "least_unscreened_plasma_energy_over_polarisations_eV": 3.22, "polarisation_of_plasmon_and_onset": "along a", "lowest_plasmon_eV": 14.07, "interband_onset_eV": null, "reflectance_percent": {"450 nm": 55, "550 nm": 55, "633 nm": 58, "650 nm": 59}, "permittivity_at_633_nm": {"ε1": -3.8, "ε2": 20}, "interband_ε2": {"0.5 eV": 45, "0.75 eV": 43, "1 eV": 39, "1.25 eV": 35, "1.5 eV": 29, "2 eV": 19, "3 eV": 13, "5 eV": 8.0}, "plasmonic_quality_−ε1/ε2_at_633_nm": 0.19, "colour_CIELAB": {"L*": 79, "a*": 0, "b*": 1, "C*": 1}, "sunlight_absorbed_by_an_opaque_piece_percent": 40, "daylight_through_a_10_nm_film_percent": 23, "width_of_hyperbolic_range_eV": 0.0, "absorption_of_a_small_sphere_in_water_um2_per_um3": {"400 to 700 nm": 16, "700 to 1350 nm": 4.6}, "mean_interband_ε2_from_800_to_2500_nm": 38}, "ground_state": {"method": "r²SCAN", "program": "dft", "energy_above_hull_meV_per_atom": 85, "magnetic_order": "none"}, "notes_on_the_results": {"notes": ["The free electrons' plasma energy is 4.19 eV (4.7 along a, 4.5 along b and 3.2 along c). The plasmon is given for light polarised along a, where the crystal conducts best. That polarisation's ε₁ first rises through zero at 1.48 eV, but with an ε₂ of 26 that is too damped to count as a plasmon. The lowest zero that is sharp, or has little loss, is the plasmon at 14.07 eV.", "For light polarised along a, the ε₂ of the transitions between bands is already over 1 at 0.3 eV, the lowest energy that is looked at, so no onset is given. A clear window, in which it stays under 1 just above the plasmon, is looked for only where the plasmon lies under 5 eV.", "At 633 nm, depending on the polarisation, it reflects 59% along a, 59% along b and 55% along c, a contrast of 4 points.", "The absorption of a small sphere of it in water has no strong, clear peak between 0.5 and 5 eV, but rises to 65 μm² per μm³ by 5 eV. The sphere's plasmon needs ε₁ near −3.5 and a small ε₂.", "From 0.41 eV to 0.70 eV, ε₁ is negative for one polarisation and positive for another, and that is the widest of several such stretches. But to count as hyperbolic it has to be larger in size than ε₂ in both, and no such range is 0.05 eV wide. Within that stretch it comes nearest at 0.53 eV, where ε is −44 + 43i along a, −40 + 57i along b and 13 + 67i along c.", "The remaining notes are on the crystal's structure and ground state.", "Another structure of this formula, one from Alexandria in space group I4/mmm, lies 35 meV per atom below the crystal."]}, "run_times": {"this_property": ["r²SCAN single point with independent-particle optics (4 atoms, 960 k-points, 480-point k-mesh for the optics, 68 bands, k·p interpolation between the k-points): 64 s on 4 vCPUs (Intel Xeon)."]}}